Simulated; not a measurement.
{"formula": "NiRhCu2", "space_group": "C2/m", "property": "plasma frequency and Fermi velocity", "method": {"name": "r²SCAN", "program": "The DFT code and BoltzTraP2 26.3.1", "known_error": "In our tests on 28 metals, its plasma frequencies missed the measured ones by 13% in the median and were mostly too high, most of all in the magnets Fe and FeSn, at 1.7 and 2.6 times the measured."}, "notes": ["BoltzTraP2 interpolated the bands from 3007 irreducible k-points. The sums over the Fermi surface are at 300 K, without spin–orbit coupling. The plasma frequency is Drude's, unscreened. All electrons are taken to have one mean free path λ, which isn't calculated. Correlations that make electrons heavier are left out.", "These are the figures of the magnetic order that is given, and can change much with that order."], "caution": "The crystal's structure or ground state is in some doubt; see the notes after the results.", "structure": {"cell": {"a": 8.53, "b": 2.57, "c": 4.415, "beta": 100.8}, "sites": [["Ni", "2a", 0, 0, 0], ["Rh", "2d", 0, 0.5, 0.5], ["Cu", "4i", 0.253, 0, 0.7577]], "relaxed_in": "r²SCAN", "starting_structure": "a calculated one from the Alexandria database"}, "values": {"plasma_frequency_eV": 5.79, "rms_fermi_velocity_1e5_m_per_s": 4.23, "resistivity_times_mean_free_path_1e-16_ohm_m2": 7.05, "lowest_plasma_frequency_eV": 4.83, "highest_plasma_frequency_eV": 6.55, "resistivity_times_mean_free_path_along_best_axis_1e-16_ohm_m2": 5.63, "resistivity_times_mean_free_path_along_worst_axis_1e-16_ohm_m2": 9.36, "spin_polarisation_of_current_percent": 10}, "ground_state": {"method": "r²SCAN", "program": "dft", "energy_above_hull_meV_per_atom": 52, "magnetic_order": "ferromagnetic", "kind_of_order_is_decided_in_this_method": false}, "notes_on_the_results": {"notes": ["The plasma frequency is 6.55 eV along b, 5.86 at 4° from c and 4.83 at 4° from the normal to the bc plane, with a root mean square of 5.79.", "The resistivity times λ is 5.63 × 10⁻¹⁶ Ω m² along b, 7.08 at 8° from c and 9.36 at 8° from the normal to the bc plane, with a harmonic mean of 7.05.", "The mean plasma frequency is 4.30 eV for the majority spin and 3.87 eV for the minority spin, which add in squares. In these sums the two spins have 0.23 and 0.62 states per eV and atom, with root-mean-square velocities of 5.99 and 3.32 × 10⁵ m/s. With one relaxation time, the current's spin polarisation is 10%, in favour of the majority spin.", "The remaining notes are on the crystal's structure and ground state.", "The magnetic order is undecided, since the lowest states are too close to rank with confidence. DFT often gives a metal weak moments that the real one lacks, so this one's may not be real.", "The ground state leaves out spin–orbit coupling, which is strong on Rh, and can change or remove the moments, and with them the order and any gap."]}, "run_times": {"this_property": ["r²SCAN single point with band energies, 9 runs (4 atoms, 5,120 k-points, spin-polarised): from 19 s (bands at 320 k-points) to 45 s (bands at 566 k-points) on 16 vCPUs, summing to 4.7 min.", "BoltzTraP2, band interpolation and Boltzmann transport, 3 runs (4 atoms): from 19 s (15 bands, 457 irreducible k-points) to 64 s (16 bands, 3,007 irreducible k-points) on 4 vCPUs (Intel Xeon), summing to 1.9 min.", "Together these used 83 vCPU-minutes."]}}